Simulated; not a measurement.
{"film": "amorphous Ga–Zn oxide (Ga:Zn = 1:2)", "defect": "one added H", "series": "Added H atoms in amorphous Ga–Zn oxide (Ga:Zn = 1:2), from site to site", "method": "Plane-wave PAW DFT in our DFT code, at the one k-point (¼, ¼, ¼) and at the film's own fixed lattice. r²SCAN found the structures, with the middle of a smooth cutoff at 330 eV in the searches and then at 540 eV. HSE06, DD-PBE0 and HISS are single points at those structures, at 510 eV. DD-PBE0 has 1/ε∞ = 0.302 of exact exchange, by the film's calculated ε∞, and HISS is a double range-separated hybrid. An even number of electrons was relaxed without spin, and then tested for a lower magnetic state in r²SCAN, but in the hybrids only at saddles with a narrow gap. \"HSE06, relaxed\" is no single point, but has each structure converged again in HSE06. At each charge DFT relaxed starting structures about the site, and for a full shell that stayed there a learned potential proposed more. The lowest form at the site was taken, which needn't be the lowest in the cell. Where hops were searched, it then settled, step by step, into any lower minimum that it reaches with its electrons kept, either over less than 0.2 eV or, if that minimum is no hop away, by a way no higher than its lowest hop. Values are for the settled form unless they say otherwise. H was searched throughout one sphere, of radius 3.5 Å about an O, so its forms lie at different places. At +1 it's a hydroxyl. At −1 it was searched as H⁻ on metal, and separately as a hydroxyl beside two electrons that metals trap within 4.2 Å of the H, and a level takes the lower of those in each method unless it says otherwise. That second search mostly began by drawing two metals together as the O between them made way. It had no learned potential, hops or settling, so how fast its form arises is unknown, and charge 0 wasn't started from it. A hop moves an O or H by over 1.5 Å to another site, or changes what an H is bonded to. It keeps any trapped electrons at every minimum and saddle on its way, and in r²SCAN has a barrier back of at least 0.15 eV. Its barrier is r²SCAN's highest saddle over the start, with no zero-point energy or correction for images. Where it has several, those within 0.1 eV of that one were tested too, and some lower ones, as where its prefactor is large. Its rate adds the waiting time over any of them that lengthens the wait by a quarter or more in some method. An untested one may still be the slowest. A rate is along that one way, and counts no time in any minimum but the start. A hop's end may fall further. A single hop may be undone, so these aren't the activation energies of diffusion. Climbing-image nudged elastic bands (NEBs) ran towards the likeliest neighbouring minima. A saddle was sought at each hump, and any that converged was relaxed down both sides, until saddles, or NEBs with no hump, joined the two ends, or a few rounds had run. The lowest hops found are given, with each sort of end in turn. Rates are from harmonic transition-state theory with quantum modes and no thermal expansion, times Skodje and Truhlar's tunnelling factor for a parabolic barrier. A prefactor is one saddle's rate divided by exp(−barrier/kT), so it includes the zero-point energy, which the barrier leaves out. Every method's rate has r²SCAN's prefactor, in which any other mode within 15 cm⁻¹ of zero counts as 15. The modes are the whole cell's, at the lower cutoff. Structures and charges are r²SCAN's. In, Ga and Zn count as bonded to O within 2.65, 2.35 and 2.5 Å, and to H within 2.45, 2.2 and 2.25. A bond to O is broken or made if it passes that by 0.15 Å on both sides. Coordinates are in Å from the O, the vacant site, the H or the middle of two H.", "film's_making": "The film is modelled by 7 cubic, periodic and stoichiometric cells of 156 atoms, with no surface and no hydrogen of their own. A learned potential cooled each from a melt, at 30 K/ps from 1,900 to 700 K, at no pressure. Most compositions were cooled more slowly, but those like this one then tend to crystallise. 1 more of this film's cells was dropped for beginning to crystallise. r²SCAN relaxed the cells to zero pressure, though a cube keeps a shear stress of about 1 GPa, and aged them: it put a vacancy (neutral, and +2) or a proton at each O, or a hydride beside each metal atom, relaxed, undid that and relaxed again, and kept any form that was over 0.04 eV lower with no O–O or metal–metal bond. A wider search can still find lower ones. A sputtered or ALD film isn't made so, and its structure may differ.", "known_errors": "At 34 sites r²SCAN's search was repeated with twice the effort and another seed. Of their 50 lowest barriers, 37 stayed within 0.05 eV. The rest moved by a median of 24%, and three several-fold, mostly as the defect began in another form. At the full cutoff and with opposite finite differences, 12 hops' r²SCAN prefactors moved by 0.08 of a decade (root mean square; 20%), but the harmonic approximation itself wasn't tested. Converged again in cells eight times as large, in r²SCAN at the lower cutoff, 61 barriers moved by 0.10 eV (root mean square; 12% of their mean), and most where the defect rearranges the film widely. Nine more had saddles whose filled level lay over r²SCAN's conduction edge or within 0.3 eV of it, and at least four of those ionised. Even with their electrons kept at the defect, the nine fell by 25% on average (17% in HSE06 at those structures), and two by over 75%. At the same structures, 31 r²SCAN barriers differed in VASP by 0.05 eV (root mean square; 6%). Against the RPA at the same structures, 36 barriers of defects with H were on average 12% lower in r²SCAN, and 7 to 8% in HSE06 and DD-PBE0, while HISS's scattered by 12%. For 24 of bare vacancies, the root mean square difference was 5% in HSE06 and DD-PBE0, 10% in r²SCAN and 14% in HISS. ", "lab_check": "We found no measurement of single hops in a film, or of H⁻'s, so only H⁺'s long-range diffusion was tested. For H⁺ in crystalline In₂O₃, HSE06's diffusivity at 450 °C was 6 times the measured one, within our bar of 30 times, but its activation energy was 44% (0.21 eV) too high, which misses our bar of 25%. In amorphous InGaZnO₄, HSE06's diffusivity (a geometric mean of eight cells) was off from four measured ones by a factor of 12 (from the logarithms' root mean square), within the bar of 30, being about 12 times too low at 100 °C and 19 times too high at 400. Its activation energy was 54% (0.44 eV) over the slope through those four, which misses the bar of 25%, and the other methods' were 46 to 68% over. The search was widened after the first comparison, in which HSE06 had a factor of 14 and 61%. The four are from one study, by way of a later paper's figure, of films rich in H whose ratio we took to be 1:1:1, and don't lie on one line: deuterium's slope up to 200 °C is 0.89 eV, and H's from 300 °C is 1.29. In crystalline ZnO, where we set no bar as measured slopes disagree, HSE06's diffusivity at 300 °C was about 85 times two measured ones, which traps may lower. Models of films' anneals and transistors' drift that were built on like calculations have missed their tests against measurements.", "cell": {"atoms": "Ga24 Zn48 O84", "side_Å": 12.62, "film's_density_g/cm³": 5.14}, "site": "cell 7, site 107, an O that was chosen at random, apart from its cell's others", "charges": [{"charge": "+1", "start": {"hydrogen_is": "a hydroxyl", "hydrogen": [{"nearest_O_Å": 0.972, "next_O_Å": 1.85, "between_those_O_Å": 2.67, "nearest_O's_metals": "Zn at 1.87 Å (4 O), Zn at 1.93 Å (4 O)", "Bader_charge_e": 0.62}]}, "search": "18 relaxations at neighbouring places, 39 NEBs and 40 saddles", "hops": [{"hop": "the proton moves to another O", "saddles_on_the_way": 2, "H_moves_Å": [2.42], "film's_change": {"furthest_move": "Zn by 1.67 Å", "move_over_0.5_Å": "1 Zn and 2 O", "bonds_broken": "3 Zn–O", "bonds_made": "2 Ga–O and 2 Zn–O"}, "saddle": {"its_unstable_mode_moves_most": "H", "hydrogen": [{"nearest_O_Å": 1.239, "next_O_Å": 1.26, "between_those_O_Å": 2.47, "nearest_O's_metals": "Ga at 1.88 Å (4 O), Zn at 2.05 Å (4 O), Zn at 2.16 Å (4 O)", "Bader_charge_e": 0.62}], "atoms_within_3.5_Å_of_the_moving_H_xyz": "H 0.00 0.00 0.00; O 0.85 0.48 -0.76; O -1.07 -0.24 0.61; Zn -0.91 1.12 1.96; Zn -0.29 2.13 -1.16; Ga 1.18 -0.87 -2.02; Zn -2.38 -0.04 -0.87; O 0.84 -2.36 -0.97; O -0.68 2.81 0.78; O -1.92 1.62 -1.86; Zn -2.17 -1.56 1.69; O -1.96 -1.58 -1.97; Ga -0.95 -2.88 -1.12; Zn 2.62 1.69 -1.02; O 0.27 0.68 3.35", "imaginary_wavenumber_cm⁻¹": 1107}, "end": {"hydrogen_is": "a hydroxyl", "hydrogen": [{"nearest_O_Å": 0.984, "next_O_Å": 2.02, "between_those_O_Å": 2.87, "nearest_O's_metals": "Ga at 1.92 Å (4 O), Zn at 2.14 Å (4 O), Zn at 2.15 Å (4 O)", "Bader_charge_e": 0.62}]}, "end_over_the_start_eV": {"r²SCAN": 0.28, "HSE06": 0.34, "DD-PBE0": 0.39, "HISS": 0.46, "HSE06, relaxed": 0.34}, "barrier_eV": {"r²SCAN": 0.52, "HSE06": 0.59, "DD-PBE0": 0.67, "HISS": 0.81, "HSE06, relaxed": 0.59}, "barrier's_range_across_methods": {"eV": 0.29, "percent_of_their_mean": 45}, "zero-point_change_eV": -0.19, "other_saddles_that_slow_it": [{"over_r²SCAN's_highest_eV": {"r²SCAN": -0.29, "HSE06": -0.32, "DD-PBE0": -0.39, "HISS": -0.49}, "imaginary_wavenumber_cm⁻¹": 87, "zero-point_change_eV": -0.03, "prefactor_THz": {"100 °C": 15.0, "250 °C": 15.0, "400 °C": 15.0}}], "rates": {"100 °C": {"prefactor_THz": 8300.0, "log10_of_the_rate_per_second": {"r²SCAN": 8.8, "HSE06": 7.9, "DD-PBE0": 6.8, "HISS": 5.0, "HSE06, relaxed": 7.9}, "range_in_decades": 3.8, "H's_rate_over_D's": 3.6}, "250 °C": {"prefactor_THz": 1800.0, "log10_of_the_rate_per_second": {"r²SCAN": 10.1, "HSE06": 9.5, "DD-PBE0": 8.8, "HISS": 7.5, "HSE06, relaxed": 9.5}, "range_in_decades": 2.7, "H's_rate_over_D's": 2.4}, "400 °C": {"prefactor_THz": 860.0, "log10_of_the_rate_per_second": {"r²SCAN": 10.9, "HSE06": 10.4, "DD-PBE0": 9.9, "HISS": 8.9, "HSE06, relaxed": 10.4}, "range_in_decades": 2.0, "H's_rate_over_D's": 1.9}}, "notes": ["Its rates, and H's over D's (in r²SCAN), count the other saddle given too, while the barrier and the prefactor beside them are those of r²SCAN's highest alone. A height over it is from single points at both saddles, as the search left them, with spin tested only at a narrow gap. Relaxed HSE06 takes HSE06's."]}, {"hop": "the proton moves to another O", "saddles_on_the_way": 2, "H_moves_Å": [1.66], "film's_change": {"furthest_move": "Zn by 1.54 Å", "move_over_0.5_Å": "1 Zn and 3 O", "bonds_broken": "4 Zn–O", "bonds_made": "2 Ga–O and 3 Zn–O"}, "saddle": {"its_unstable_mode_moves_most": "H", "hydrogen": [{"nearest_O_Å": 1.239, "next_O_Å": 1.25, "between_those_O_Å": 2.46, "nearest_O's_metals": "Ga at 1.90 Å (4 O), Ga at 1.91 Å (4 O)", "Bader_charge_e": 0.62}], "atoms_within_3.5_Å_of_the_moving_H_xyz": "H 0.00 0.00 0.00; O 0.62 -0.78 -0.74; O -0.88 0.68 0.56; Ga -0.96 -1.73 -1.18; Ga 1.44 0.38 -2.02; O 1.47 1.86 -0.98; Zn -2.10 1.13 -0.95; Zn -2.08 -0.45 1.66; O -1.85 -1.93 0.43; Zn -0.47 2.15 1.72; O -1.98 -0.47 -2.10; Zn 0.14 3.22 -1.23", "imaginary_wavenumber_cm⁻¹": 988}, "end": {"hydrogen_is": "a hydroxyl", "hydrogen": [{"nearest_O_Å": 0.997, "next_O_Å": 1.86, "between_those_O_Å": 2.76, "nearest_O's_metals": "Ga at 1.96 Å (4 O), Ga at 1.96 Å (4 O)", "Bader_charge_e": 0.63}]}, "end_over_the_start_eV": {"r²SCAN": 0.42, "HSE06": 0.47, "DD-PBE0": 0.51, "HISS": 0.6, "HSE06, relaxed": 0.47}, "barrier_eV": {"r²SCAN": 0.58, "HSE06": 0.65, "DD-PBE0": 0.72, "HISS": 0.87, "HSE06, relaxed": 0.65}, "barrier's_range_across_methods": {"eV": 0.28, "percent_of_their_mean": 41}, "zero-point_change_eV": -0.16, "rates": {"100 °C": {"prefactor_THz": 770.0, "log10_of_the_rate_per_second": {"r²SCAN": 7.0, "HSE06": 6.1, "DD-PBE0": 5.1, "HISS": 3.2, "HSE06, relaxed": 6.1}, "range_in_decades": 3.8, "H's_rate_over_D's": 2.8}, "250 °C": {"prefactor_THz": 240.0, "log10_of_the_rate_per_second": {"r²SCAN": 8.8, "HSE06": 8.1, "DD-PBE0": 7.4, "HISS": 6.0, "HSE06, relaxed": 8.1}, "range_in_decades": 2.7, "H's_rate_over_D's": 2.3}, "400 °C": {"prefactor_THz": 130.0, "log10_of_the_rate_per_second": {"r²SCAN": 9.8, "HSE06": 9.2, "DD-PBE0": 8.7, "HISS": 7.6, "HSE06, relaxed": 9.2}, "range_in_decades": 2.1, "H's_rate_over_D's": 2.1}}}, {"hop": "the proton moves to another O", "saddles_on_the_way": 2, "H_moves_Å": [1.86], "film's_change": {"furthest_move": "Zn by 0.93 Å", "move_over_0.5_Å": "1 Zn and 1 O", "bonds_broken": "2 Zn–O", "bonds_made": "1 Ga–O and 1 Zn–O"}, "saddle": {"its_unstable_mode_moves_most": "H", "hydrogen": [{"nearest_O_Å": 1.22, "next_O_Å": 1.29, "between_those_O_Å": 2.5, "nearest_O's_metals": "Ga at 1.89 Å (4 O), Zn at 2.05 Å (4 O), Zn at 2.14 Å (4 O)", "Bader_charge_e": 0.61}], "atoms_within_3.5_Å_of_the_moving_H_xyz": "H 0.00 0.00 0.00; O 0.04 -0.58 1.07; O -0.23 0.76 -1.02; Zn -1.87 -0.44 -1.06; Zn 0.43 2.38 -0.28; Zn 1.72 0.28 1.87; Ga -1.56 -0.38 2.05; O -0.65 -1.72 -1.88; O 1.68 2.03 1.10; O -2.80 -0.22 0.64; Zn 0.92 -2.43 1.70; Zn -0.83 1.26 -2.90", "imaginary_wavenumber_cm⁻¹": 1145}, "end": {"hydrogen_is": "a hydroxyl", "hydrogen": [{"nearest_O_Å": 0.975, "next_O_Å": 2.3, "between_those_O_Å": 3.2, "nearest_O's_metals": "Ga at 1.92 Å (4 O), Zn at 2.10 Å (4 O), Zn at 2.13 Å (4 O)", "Bader_charge_e": 0.6}]}, "end_over_the_start_eV": {"r²SCAN": 0.8, "HSE06": 0.9, "DD-PBE0": 0.95, "HISS": 1.02, "HSE06, relaxed": 0.9}, "barrier_eV": {"r²SCAN": 1.14, "HSE06": 1.25, "DD-PBE0": 1.33, "HISS": 1.45, "HSE06, relaxed": 1.25}, "barrier's_range_across_methods": {"eV": 0.31, "percent_of_their_mean": 24}, "zero-point_change_eV": -0.19, "rates": {"100 °C": {"prefactor_THz": 13000.0, "log10_of_the_rate_per_second": {"r²SCAN": 0.7, "HSE06": -0.8, "DD-PBE0": -1.8, "HISS": -3.5, "HSE06, relaxed": -0.8}, "range_in_decades": 4.2, "H's_rate_over_D's": 5.9}, "250 °C": {"prefactor_THz": 2300.0, "log10_of_the_rate_per_second": {"r²SCAN": 4.4, "HSE06": 3.3, "DD-PBE0": 2.6, "HISS": 1.4, "HSE06, relaxed": 3.3}, "range_in_decades": 3.0, "H's_rate_over_D's": 3.4}, "400 °C": {"prefactor_THz": 980.0, "log10_of_the_rate_per_second": {"r²SCAN": 6.4, "HSE06": 5.6, "DD-PBE0": 5.1, "HISS": 4.1, "HSE06, relaxed": 5.6}, "range_in_decades": 2.3, "H's_rate_over_D's": 2.6}}}]}, {"charge": "−1", "start": {"hydrogen_is": "H on metal", "hydrogen": [{"nearest_O_Å": 2.608, "its_metals": "Zn at 1.58 Å (3 O), Zn at 1.96 Å (4 O)", "Bader_charge_e": -0.39}]}, "search": "40 relaxations at neighbouring places, 26 NEBs and 30 saddles", "ionising": "It can give electrons to the conduction band, as it becomes a hydroxyl. In r²SCAN the lowest such way found has its top 1.64 eV over the start. That is only an upper bound, and has no rate, since the band lies well over its true edge at this k-point.", "hops": [{"hop": "H moves among the metals", "saddles_on_the_way": 1, "H_moves_Å": [2.76], "film's_change": {"furthest_move": "O by 1.43 Å", "move_over_0.5_Å": "2 O and 3 Zn", "bonds_broken": "1 Ga–O and 3 Zn–O", "bonds_made": "4 Zn–O"}, "saddle": {"its_unstable_mode_moves_most": "H", "hydrogen": [{"nearest_O_Å": 2.37, "its_metals": "Zn at 1.60 Å (3 O), Ga at 2.18 Å (4 O)", "Bader_charge_e": -0.4}], "atoms_within_3.5_Å_of_the_moving_H_xyz": "H 0.00 0.00 0.00; Zn -0.97 1.12 0.59; Ga -0.92 0.26 -1.96; O 0.93 0.73 -2.05; O -2.46 0.08 -0.54; Zn 2.41 0.22 -0.78; O 2.15 -1.42 0.31; O -1.12 -1.82 1.72; Ga -2.26 -1.55 0.31; O -1.35 1.02 2.52; O -1.20 2.79 -0.23; Zn -0.49 -0.73 3.09; Zn 2.59 -0.72 1.98; O -1.52 -2.90 -0.80; O -1.04 -1.27 -3.01; O 1.29 0.19 3.24", "imaginary_wavenumber_cm⁻¹": 196}, "end": {"hydrogen_is": "H on metal", "hydrogen": [{"nearest_O_Å": 2.42, "its_metals": "Ga at 1.62 Å (3 O), Zn at 1.86 Å (3 O)", "Bader_charge_e": -0.44}]}, "end_over_the_start_eV": {"r²SCAN": 0.68, "HSE06": 0.63, "DD-PBE0": 0.61, "HISS": 0.58, "HSE06, relaxed": 0.63}, "barrier_eV": {"r²SCAN": 0.98, "HSE06": 1.0, "DD-PBE0": 1.03, "HISS": 1.11, "HSE06, relaxed": 1.0}, "barrier's_range_across_methods": {"eV": 0.13, "percent_of_their_mean": 13}, "zero-point_change_eV": -0.05, "rates": {"100 °C": {"prefactor_THz": 32.0, "log10_of_the_rate_per_second": {"r²SCAN": 0.3, "HSE06": 0.0, "DD-PBE0": -0.5, "HISS": -1.4, "HSE06, relaxed": 0.0}, "range_in_decades": 1.7, "H's_rate_over_D's": 1.2}, "250 °C": {"prefactor_THz": 25.0, "log10_of_the_rate_per_second": {"r²SCAN": 4.0, "HSE06": 3.8, "DD-PBE0": 3.4, "HISS": 2.7, "HSE06, relaxed": 3.7}, "range_in_decades": 1.2, "H's_rate_over_D's": 1.2}, "400 °C": {"prefactor_THz": 23.0, "log10_of_the_rate_per_second": {"r²SCAN": 6.0, "HSE06": 5.9, "DD-PBE0": 5.6, "HISS": 5.1, "HSE06, relaxed": 5.9}, "range_in_decades": 1.0, "H's_rate_over_D's": 1.1}}}, {"hop": "from H on metal to a hydroxyl", "saddles_on_the_way": 7, "H_moves_Å": [4.15], "film's_change": {"furthest_move": "Zn by 2.07 Å", "move_over_0.5_Å": "7 Zn, 4 O and 1 Ga", "bonds_broken": "8 Zn–O", "bonds_made": "1 Ga–O and 5 Zn–O"}, "saddle": {"its_unstable_mode_moves_most": "H", "hydrogen": [{"nearest_O_Å": 1.37, "next_O_Å": 2.58, "between_those_O_Å": 3.03, "nearest_O's_metals": "Ga at 1.80 Å (4 O), Zn at 1.85 Å (4 O)", "its_metals": "Zn at 1.67 Å (3 O), Zn at 2.03 Å (3 O)", "Bader_charge_e": 0.05}], "atoms_within_3.5_Å_of_the_moving_H_xyz": "H 0.00 0.00 0.00; O -0.60 1.23 -0.06; Zn -0.47 -1.38 0.82; Zn 1.81 -0.92 0.12; Ga 1.00 2.06 0.05; O 2.41 0.88 -0.23; Zn -1.74 1.21 -1.52; O -0.91 -1.11 2.71; O -2.27 -2.09 0.29; O -2.30 -0.21 -2.53; O 0.39 -3.31 1.02; O 2.43 -2.15 -1.30", "imaginary_wavenumber_cm⁻¹": 1132}, "end": {"hydrogen_is": "a hydroxyl", "hydrogen": [{"nearest_O_Å": 1.011, "next_O_Å": 1.65, "between_those_O_Å": 2.63, "nearest_O's_metals": "Ga at 1.86 Å (4 O), Zn at 1.91 Å (4 O)", "Bader_charge_e": 0.64}], "trapped_electrons": {"of_the_highest_filled_level": "Zn with 3 O has 27% (and gains 0.67 e), Zn with 3 O has 19% (and gains 0.37 e)", "closest_of_those_metals": "Zn–Zn at 2.37 Å, against 3.54 in the perfect film"}}, "end_over_the_start_eV": {"r²SCAN": 0.88, "HSE06": 0.93, "DD-PBE0": 1.04, "HISS": 1.21, "HSE06, relaxed": 0.91}, "barrier_eV": {"r²SCAN": 1.63, "HSE06": 1.71, "DD-PBE0": 1.8, "HISS": 1.95, "HSE06, relaxed": 1.7}, "barrier's_range_across_methods": {"eV": 0.32, "percent_of_their_mean": 18}, "zero-point_change_eV": -0.04, "rates": {"100 °C": {"prefactor_THz": 350.0, "log10_of_the_rate_per_second": {"r²SCAN": -7.4, "HSE06": -8.6, "DD-PBE0": -9.8, "HISS": -11.8, "HSE06, relaxed": -8.5}, "range_in_decades": 4.4, "H's_rate_over_D's": 2.9}, "250 °C": {"prefactor_THz": 170.0, "log10_of_the_rate_per_second": {"r²SCAN": -1.4, "HSE06": -2.2, "DD-PBE0": -3.1, "HISS": -4.6, "HSE06, relaxed": -2.2}, "range_in_decades": 3.1, "H's_rate_over_D's": 2.0}, "400 °C": {"prefactor_THz": 130.0, "log10_of_the_rate_per_second": {"r²SCAN": 1.9, "HSE06": 1.3, "DD-PBE0": 0.6, "HISS": -0.5, "HSE06, relaxed": 1.4}, "range_in_decades": 2.4, "H's_rate_over_D's": 1.7}}, "notes": ["At the end, in r²SCAN, the highest filled level lies over the conduction edge or within 0.3 eV of it, so in a larger cell the band may take its electrons."]}]}], "note_on_the_runs": "A run of rough relaxations has up to four, with the time of all and the steps of the longest.", "run_times": ["rough r²SCAN relaxations of a search, in our DFT code, 17 runs (157 atoms): 179 to 1,000 s each on 4 vCPUs (AMD EPYC, Intel Xeon).", "rough r²SCAN bands, with their saddles and descents, in our DFT code, 65 runs (157 atoms): 203 to 10,428 s each on 4 vCPUs (AMD EPYC, Intel Xeon).", "r²SCAN saddle search and single point, in our DFT code, 6 runs (157 atoms): 326 to 1,988 s each on 8 vCPUs (Intel Xeon).", "single points in HSE06, DD-PBE0, HISS, with the search for lower states, in our DFT code, 10 runs (157 atoms): 38 to 60 s each on one H100.", "HSE06 saddle search and single point, in our DFT code, 5 runs (157 atoms): 27 to 32 s each on one H100.", "r²SCAN relaxation and single point, in our DFT code, 5 runs (157 atoms): 143 to 715 s each on 8 vCPUs (AMD EPYC, Intel Xeon).", "HSE06 relaxation and single point, in our DFT code, 5 runs (157 atoms): 22 to 25 s each on one H100.", "the whole cell's rough r²SCAN force constants, by finite differences, in our DFT code, 8 runs (157 atoms): 150 to 213 s each on one H100.", "single points in r²SCAN, HSE06, DD-PBE0, HISS, with the search for lower states, in our DFT code, 2 runs (157 atoms): 44 to 48 s each on one H100."]}